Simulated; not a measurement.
{"fragment": "Zn(C2H5)(hfac)", "formula": "ZnC7H6O2F6", "abbreviations": {"hfac": "hexafluoroacetylacetonate, C5HO2F6"}, "face": "Ir(111)", "about": "Part of a network of reactions for the thermal atomic layer deposition of Ir on itself. The slab was cut from the crystal at rev-vdW-DF2's lattice (a = 3.859 Å), and is 11.1 Å thick, with its lowest 67% of atoms held. In rev-vdW-DF2's tests of this slab with Cl, CO and an adatom, a finer k-mesh than the energies' moved an energy of adsorption by up to 0.02 eV (1.0%), a wider cell (where the site was the same) by 0.05 eV (2.3%), and more held layers by 0.06 eV (2.9%), where the percentages are of those energies' mean size.", "method": "Plane-wave PAW DFT. rev-vdW-DF2 made the structures and vibrations, from starts that learned potentials proposed, and r²SCAN+rVV10, optB88-vdW and RPBE are single points on those structures. optB88-vdW is close kin to rev-vdW-DF2, so their agreement shows little, and RPBE has no dispersion, so it binds large fragments too weakly. A star marks what is adsorbed. Each fragment is alone in its cell on a clean face, where a film that grows is crowded and rough. Energies are electronic, with no zero-point energy unless they say so. The slab is Ir150, with its lowest 100 atoms held, in a cell of 1.61 nm² by 30 Å, with a dipole correction. Its k-mesh is 2×2 shifted for structures and 3×3 shifted for energies, which are extrapolated from a Gaussian smearing of 0.2 eV. Each energy had a search for lower electronic states. rev-vdW-DF2's also tested for a magnet, and the other methods have spin only where it found one. Free molecules and solids were relaxed in rev-vdW-DF2 too, in cells and meshes of their own, and each method has one cutoff for them and the slab. Atoms count as bonded within 1.22 times the sum of their covalent radii plus 0.1 Å, and hollows of different stacking aren't told apart. Wavenumbers are with the slab held still, so by the reduced mass the stretch of a bond to one of its atoms is too low, by up to about half where that atom is much the lighter.", "search": "The learned potential PET-MAD relaxed 112 starts, which were made by docking it at random sites. It then tried 96 changes to the lowest. Another learned potential relaxed 144 more starts. DFT relaxed 4 of the proposed structures.", "known_errors": ["Against 9 binding energies of H, O and small molecules on Ru, Rh and Ir, derived from measurements, the mean absolute error was 0.33 eV (29% of the mean size) in rev-vdW-DF2, 0.49 (43%) in r²SCAN+rVV10, 0.33 (29%) in optB88-vdW and 0.29 (25%) in RPBE. In rev-vdW-DF2, all of them were too strong. RPBE's error is mostly that of NH₃ and two alkanes, which it binds too weakly or not at all. In rev-vdW-DF2, 7 differences between them of over 0.2 eV (0.61 on average) were 25% off, and 100% had the right sign. So rev-vdW-DF2 missed our pass mark (0.2 eV and 25%, with differences under 50% off and 85% right in sign). Trends between faces are barely tested. No measured case had a halogen, a precursor or a large ligand, or was on Mo or a compound.", "In all 26 whole reactions that were checked against tabulated enthalpies (of metal halides, carbonyls and RuO₄), all four methods put the way from the gaseous precursor to the film too far uphill, by a mean 1.6 to 1.9 eV a molecule (47% to 57% of the mean size). Their spread doesn't show this error, and how it's shared among the steps is unknown.", "A random 75 early fragments were searched again, about three times as hard and from another seed. In rev-vdW-DF2 that found a state over 0.1 eV lower (3% of a mean formation energy) in 6 of them, by at most 0.8 eV. The larger ones among them had had about 50 to 65 starts on PET-MAD, where later ones have 112."], "first_starts_that_became_something_else_on_PET-MAD": {"Zn(hfac)* + C2H5*": 16, "Zn(CF2C(O)CHC(CF3)O)(C2H5)* + F*": 1, "Zn(C2H5)* + CF2C(O)CHC(CF3)O* + F*": 1, "Zn(C2H5)* + hfac*": 1}, "adsorption_energy_eV": {"reaction": "Zn(C2H5)(hfac)(g) → Zn(C2H5)(hfac)*", "rev-vdW-DF2": -2.58, "r²SCAN+rVV10": -3.47, "optB88-vdW": -2.6, "RPBE": 0.1, "range": "3.57 eV, 163% of their mean size (0.89 eV without RPBE)", "signs": "differ, but only by RPBE's"}, "formation_energy_eV": {"reaction": "Zn(solid) + 7 CH4(g) + 2 H2O(g) + 6 HF(g) → Zn(C2H5)(hfac)* + 16 H2(g)", "rev-vdW-DF2": 8.69, "r²SCAN+rVV10": 8.81, "optB88-vdW": 8.35, "RPBE": 12.96, "range": "4.61 eV, 48% of their mean size (0.46 eV without RPBE)", "signs": "agree"}, "desorption": {"about": "Whole, by detailed balance with an ideal gas, assuming that every collision sticks with no barrier, on 15 sites a nm². It may react sooner. The adsorbate's atoms vibrate harmonically on a rigid slab, with imaginary modes and those under 50 cm⁻¹ raised to that, which understates the entropy of what is loosely bound.", "°C": [200, 300, 400], "rev-vdW-DF2_zero_point_change_on_adsorbing_eV": -0.04, "free_energy_of_adsorption_at_10_Pa_eV": {"rev-vdW-DF2": [-0.98, -0.64, -0.3], "r²SCAN+rVV10": [-1.87, -1.53, -1.19], "optB88-vdW": [-1.0, -0.66, -0.32]}, "log10_rate_constant_per_s": {"rev-vdW-DF2": [-6.8, -2.0, 1.3], "r²SCAN+rVV10": [-16.2, -9.8, -5.3], "optB88-vdW": [-6.9, -2.1, 1.2], "range": [9.4, 7.8, 6.6]}, "unbound_at_this_structure_or_too_weakly_bound_for_a_rate_in": ["RPBE"]}, "in_rev-vdW-DF2": {"bonded": "Zn to 3 Ir; C to 1 Ir (×3); O to 1 Ir", "bonds_to_the_slab_Å": {"Zn1–Ir(s)": [2.52, 2.64, 2.66], "C2–Ir(s)": [2.2], "C11–Ir(s)": [2.21], "C13–Ir(s)": [2.16], "O14–Ir(s)": [2.11]}, "own_bonds_Å": {"Zn1–C2": 2.34, "C2–C5": 1.52, "Zn1–O9": 1.96, "O9–C10": 1.26, "C10–C11": 1.44, "C11–C13": 1.52, "Zn1–O14": 2.12, "C13–O14": 1.41, "C13–C15": 1.54, "C15–F16": 1.35, "C15–F17": 1.35, "C15–F18": 1.37, "C10–C19": 1.55, "C19–F20": 1.35, "C19–F21": 1.35, "C19–F22": 1.35}, "bader_charge_e": -0.26, "bader_charges_e": {"Zn1": 0.97, "C2": -0.19, "C5": 0.03, "O9": -1.1, "C10": 0.84, "C11": -0.1, "C13": 0.45, "O14": -0.99, "C15": 1.74, "F16": -0.64, "F17": -0.64, "F18": -0.62, "C19": 1.77, "F20": -0.63, "F21": -0.61, "F22": -0.64}, "work_function_eV": {"clean": 5.75, "with_it": 5.51}, "d_band_centre_of_the_bonded_atoms_when_clean_eV": -2.13, "largest_move_of_a_slab_atom_Å": 0.26, "wavenumbers_cm-1": "35 47 49 61 63 68 71 84 95 111 126 159 177 191 196 209 238 241 259 263 271 340 358 405 410 447 470 483 502 509 550 569 618 632 681 700 739 793 846 886 916 944 978 1002 1020 1052 1084 1098 1114 1126 1161 1177 1184 1212 1355 1364 1405 1413 1432 1493 2632 2879 2922 2946 2981 3002", "poses_and_their_eV_above_it_on_the_structures_mesh": [["Zn to 3 Ir; C to 1 Ir (×3); O to 1 Ir", 0.0], ["Zn to 2 Ir; O to 1 Ir (×2); C to 1 Ir (×3)", 0.15], ["Zn to 3 Ir; O to 1 Ir; C to 1 Ir (×2)", 0.22]], "structure_Å": "Zn1 0.00 0.00 2.08; C2 1.86 1.39 2.41; H3 2.05 2.47 2.43; H4 0.96 1.37 3.10; C5 2.99 0.61 3.07; H6 3.07 0.88 4.13; H7 2.87 -0.48 2.99; H8 3.95 0.86 2.58; O9 -0.92 -1.23 3.31; C10 -2.10 -1.54 3.00; C11 -3.06 -0.81 2.20; H12 -4.08 -1.18 2.39; C13 -3.04 0.70 2.07; O14 -1.73 1.23 2.05; C15 -3.79 1.39 3.23; F16 -3.80 2.73 3.13; F17 -5.07 0.96 3.32; F18 -3.19 1.08 4.42; C19 -2.55 -2.87 3.67; F20 -1.66 -3.84 3.44; F21 -2.64 -2.67 5.00; F22 -3.76 -3.29 3.24; Ir(s) 1.58 1.06 0.25; Ir(s) 0.19 -1.39 -0.01; Ir(s) -1.24 1.10 0.00; Ir(s) -2.59 -1.38 0.12; Ir(s) -3.92 1.04 0.13"}, "doubts": ["Some of these results are doubtful; see the notes after them."], "notes_on_the_results": {"doubts": ["In DFT 1 of its 4 starts didn't stay whole, and the lowest of those became Zn(hfac)* + C2H5*, so this minimum may be a high and short-lived one, whose energy is no guide to how strongly the face binds it."]}, "run_times": ["a search for a fragment's poses with the learned potential PET-MAD (172 atoms): 1,521 s on 16 vCPUs (AMD EPYC).", "relaxations with a learned potential, and not DFT (172 atoms): 35 s on one shared H100.", "rev-vdW-DF2 relaxation of a slab, 5 runs (150 to 172 atoms): 177 to 1,028 s each on 16 vCPUs (AMD EPYC, Intel Xeon).", "a run of the DFT code that needed more memory, 2 runs (150 to 172 atoms): 260 to 340 s each on 16 vCPUs (AMD EPYC).", "rev-vdW-DF2 single point on a slab, with a search for lower electronic states, 2 runs (150 to 172 atoms): 890 to 962 s each on 32 vCPUs (AMD EPYC).", "r²SCAN+rVV10 single point on a slab, with a search for lower electronic states, 2 runs (150 to 172 atoms): 475 to 867 s each on 16 vCPUs (AMD EPYC).", "optB88-vdW single point on a slab, with a search for lower electronic states, 2 runs (150 to 172 atoms): 189 to 329 s each on 16 vCPUs (AMD EPYC, Intel Xeon).", "RPBE single point on a slab, with a search for lower electronic states, 2 runs (150 to 172 atoms): 123 to 372 s each on 16 vCPUs (AMD EPYC, Intel Xeon).", "rev-vdW-DF2 single point on a slab, with a search for lower electronic states (150 atoms): 111 s on 16 vCPUs (AMD EPYC).", "rev-vdW-DF2 force constants of an adsorbate by finite differences in the DFT code, 4 runs (172 atoms): 1,902 to 6,894 s each on 16 vCPUs (AMD EPYC, Intel Xeon)."]}